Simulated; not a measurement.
{"material": "amorphous Sc₀.₆Hf₀.₄O₁.₇ on 4H-SiC", "family": "amorphous insulators on GaN and silicon carbide", "design": {"channel": "4H-SiC", "host": "Sc", "guest": "Hf", "share": 0.4, "nitrogen": 0}, "what": "one cell of amorphous Sc₀.₆Hf₀.₄O₁.₇", "formula": "Hf16Sc24O68", "method": "Quenched from the melt with the learned potential PET-MAD, which also gave the vibrations, and relaxed with its cell in r²SCAN (our DFT code). The gap with vibrations is from one snapshot, so its difference from the gap at rest is noisy. A gap is at Γ. It passes over one filled level for every 20 anions, and up to as many empty ones that are spread over fewer than ten atoms. The optical permittivity is from r²SCAN in VASP.", "check_against_measurements": {"summary": "Barriers for holes were compared with 18 photoemission values from three groups, mostly of simple oxides on GaN. A change of insulator within one group's values was 0.63 eV off, against 1.03 eV for predicting no change, but among the metal oxides alone it was hardly better than predicting no change. Barriers for electrons failed the same check (1.6 eV off, no better than no change), and oxynitrides, the interface's own dipole and the other properties are unchecked.", "properties": {"barrier for holes": {"bar": "missed, with an error in a change of 0.63 eV, where 0.5 was allowed and predicting no change gives 1.03", "least_change_taken_as_resolved": "0.65 eV"}}, "failed": {"barrier for electrons": "an error in a change of 1.63 eV, against a bar of 0.50 and 1.60 for predicting no change"}}, "known_limit": "Against 12 measured cases on GaN and SiC, ten of this method's conduction edges were within about 0.8 eV, as often high as low. MgO's was about 3 eV too low, and that of an oxide of Al and Ti 1.5 eV too high. So a change in the barrier for electrons between insulators was no better than predicting none.", "caveats": ["By our own rule, a cell is partly crystallised if its cations' strongest Bragg peak is over half a perfect crystal's. Glassy ones have 0.15 to 0.4 of it, and some lie between.", "The hybrid's gaps of these glasses can miss those of real films by about 2 eV either way. Silica's is 9.9 eV against a measured 8.9 (Afanas'ev and Stesmans, 2000), and MgO's barriers on GaN are 2.3 eV for holes and 0.1 for electrons, against a measured 1.2 and 2.8 (Supardan and colleagues, 2019)."], "quench_ps": 13.8, "partly_crystallised": false, "density_g_cm3": 6.001, "optical_permittivity_zz": 4.212, "gap_ev": {"r2scan": 4.319, "hse06": 5.482, "dielectric_dependent_pbe0": 6.12, "dielectric_dependent_pbe0_with_vibrations": 5.959}, "cations": {"Hf": {"anions_around": 6.438, "median_bond_angstrom": 2.109}, "Sc": {"anions_around": 5.917, "median_bond_angstrom": 2.116}}, "largest_force_left_ev_angstrom": 0.042, "structure_from_learned_potential": {"lattice_angstrom": [[11.178, 0.0, 0.0], [0.0, 11.178, 0.0], [0.0, 0.0, 11.178]], "sites_fractional": [["O", 0.1014, 0.9682, 0.3084], ["Hf", 0.1216, 0.157, 0.3143], ["O", 0.2174, 0.6539, 0.8195], ["O", 0.3612, 0.166, 0.6321], ["Sc", 0.63, 0.0418, 0.0503], ["Hf", 0.6706, 0.4572, 0.7748], ["O", 0.9777, 0.8069, 0.7721], ["O", 0.5993, 0.0934, 0.6624], ["Hf", 0.4465, 0.5113, 0.5099], ["O", 0.5958, 0.8363, 0.3933], ["O", 0.8677, 0.3786, 0.1156], ["Sc", 0.3647, 0.0586, 0.1478], ["Sc", 0.1315, 0.13, 0.9381], ["O", 0.1284, 0.7493, 0.0097], ["O", 0.7953, 0.4401, 0.6412], ["O", 0.1669, 0.3357, 0.2579], ["Sc", 0.7246, 0.7165, 0.4347], ["Sc", 0.8918, 0.972, 0.3536], ["O", 0.7975, 0.8084, 0.2906], ["O", 0.2988, 0.8959, 0.0817], ["O", 0.9812, 0.0145, 0.6439], ["O", 0.4803, 0.4314, 0.1506], ["O", 0.6563, 0.2194, 0.1196], ["O", 0.4932, 0.8896, 0.6452], ["O", 0.0205, 0.5354, 0.1941], ["Hf", 0.1147, 0.9134, 0.1256], ["Sc", 0.9533, 0.4992, 0.5667], ["O", 0.7887, 0.0795, 0.2502], ["O", 0.9857, 0.1213, 0.425], ["O", 0.7913, 0.5887, 0.1977], ["O", 0.937, 0.9023, 0.1265], ["O", 0.272, 0.451, 0.5758], ["O", 0.8284, 0.4445, 0.8619], ["Sc", 0.693, 0.4189, 0.4953], ["Sc", 0.681, 0.195, 0.3255], ["Sc", 0.622, 0.8357, 0.2116], ["O", 0.71, 0.7731, 0.6045], ["O", 0.401, 0.2188, 0.0674], ["O", 0.004, 0.4039, 0.4162], ["O", 0.2885, 0.9298, 0.8136], ["Sc", 0.8474, 0.1937, 0.1033], ["O", 0.2332, 0.4266, 0.0682], ["Hf", 0.8319, 0.5248, 0.0184], ["Sc", 0.0598, 0.3674, 0.1013], ["O", 0.5276, 0.342, 0.5253], ["O", 0.3382, 0.6333, 0.0268], ["O", 0.7111, 0.3819, 0.3061], ["O", 0.7053, 0.8793, 0.0521], ["Sc", 0.9165, 0.7304, 0.1804], ["Hf", 0.8592, 0.8792, 0.6439], ["O", 0.9902, 0.2203, 0.2076], ["Sc", 0.8545, 0.9077, 0.9541], ["Sc", 0.0983, 0.7883, 0.4319], ["Hf", 0.8835, 0.4528, 0.292], ["O", 0.7876, 0.0034, 0.5141], ["O", 0.5597, 0.6809, 0.1447], ["Sc", 0.6032, 0.967, 0.5211], ["Sc", 0.6126, 0.5241, 0.2238], ["O", 0.4645, 0.7542, 0.8686], ["Hf", 0.5215, 0.6178, 0.9778], ["O", 0.7717, 0.2509, 0.4786], ["O", 0.0259, 0.499, 0.9561], ["Sc", 0.1914, 0.6165, 0.1559], ["Sc", 0.1188, 0.9405, 0.7339], ["O", 0.8276, 0.5553, 0.4377], ["O", 0.3747, 0.3803, 0.3734], ["O", 0.0242, 0.3123, 0.6331], ["Sc", 0.2801, 0.4871, 0.9053], ["Hf", 0.9024, 0.1733, 0.5762], ["O", 0.5803, 0.5323, 0.6316], ["O", 0.6289, 0.2946, 0.8463], ["Hf", 0.4078, 0.2181, 0.464], ["O", 0.5437, 0.1125, 0.4131], ["O", 0.5447, 0.0619, 0.8953], ["O", 0.8887, 0.6981, 0.9895], ["Sc", 0.2143, 0.6439, 0.6341], ["Hf", 0.7023, 0.1248, 0.8008], ["Sc", 0.5446, 0.7227, 0.6968], ["Hf", 0.0336, 0.6619, 0.8691], ["Hf", 0.3384, 0.3364, 0.1937], ["Hf", 0.1843, 0.4442, 0.4098], ["O", 0.7738, 0.9476, 0.7872], ["O", 0.0953, 0.7549, 0.2406], ["O", 0.0573, 0.9742, 0.9376], ["O", 0.9333, 0.816, 0.4772], ["Hf", 0.2999, 0.7943, 0.9318], ["O", 0.4558, 0.4644, 0.8942], ["O", 0.7945, 0.0854, 0.9706], ["Sc", 0.4434, 0.0266, 0.7429], ["O", 0.6463, 0.6251, 0.8372], ["O", 0.204, 0.2435, 0.472], ["O", 0.1568, 0.1245, 0.7594], ["O", 0.0086, 0.2526, 0.9628], ["Hf", 0.2037, 0.2641, 0.6605], ["O", 0.1918, 0.362, 0.8108], ["O", 0.6557, 0.4862, 0.0257], ["O", 0.5204, 0.982, 0.1767], ["O", 0.3911, 0.658, 0.6008], ["Sc", 0.5506, 0.3235, 0.0106], ["O", 0.1062, 0.6055, 0.4876], ["O", 0.1766, 0.0937, 0.119], ["Sc", 0.9828, 0.3636, 0.8132], ["O", 0.5815, 0.5693, 0.399], ["O", 0.1695, 0.8176, 0.5953], ["O", 0.0251, 0.5547, 0.7205], ["O", 0.265, 0.5635, 0.3029], ["O", 0.328, 0.161, 0.2939], ["O", 0.8489, 0.2102, 0.746]]}, "structure_after_r2scan": {"lattice_angstrom": [[11.351, -0.117, -0.0], [-0.117, 10.938, 0.077], [-0.0, 0.077, 11.196]], "sites_fractional": [["O", 0.1249, 0.9638, 0.3096], ["Hf", 0.1244, 0.1532, 0.3162], ["O", 0.2169, 0.6546, 0.8193], ["O", 0.3598, 0.1686, 0.6333], ["Sc", 0.6276, 0.0389, 0.0464], ["Hf", 0.6749, 0.4617, 0.7746], ["O", 0.978, 0.8044, 0.7693], ["O", 0.6004, 0.098, 0.6618], ["Hf", 0.4488, 0.512, 0.5097], ["O", 0.5968, 0.8368, 0.3968], ["O", 0.8659, 0.3711, 0.1178], ["Sc", 0.3638, 0.057, 0.1506], ["Sc", 0.1334, 0.1345, 0.9358], ["O", 0.1306, 0.7482, 0.0083], ["O", 0.7952, 0.4444, 0.6388], ["O", 0.1679, 0.3347, 0.2587], ["Sc", 0.7202, 0.713, 0.4388], ["Sc", 0.8816, 0.9711, 0.3601], ["O", 0.7942, 0.8067, 0.2944], ["O", 0.2968, 0.896, 0.081], ["O", 0.9794, 0.0184, 0.6472], ["O", 0.4799, 0.4345, 0.1472], ["O", 0.6547, 0.2164, 0.1194], ["O", 0.493, 0.8906, 0.6455], ["O", 0.0183, 0.529, 0.1942], ["Hf", 0.1152, 0.9138, 0.1223], ["Sc", 0.9556, 0.5013, 0.564], ["O", 0.7816, 0.0762, 0.2533], ["O", 0.9881, 0.1126, 0.4248], ["O", 0.793, 0.5854, 0.1965], ["O", 0.9382, 0.9117, 0.1303], ["O", 0.2725, 0.4502, 0.5754], ["O", 0.8308, 0.4523, 0.8597], ["Sc", 0.6927, 0.416, 0.4955], ["Sc", 0.673, 0.1939, 0.3194], ["Sc", 0.6221, 0.8375, 0.2165], ["O", 0.7093, 0.7719, 0.6068], ["O", 0.4001, 0.2197, 0.0677], ["O", 0.0047, 0.4018, 0.4158], ["O", 0.2883, 0.9329, 0.812], ["Sc", 0.8476, 0.1849, 0.1073], ["O", 0.2297, 0.424, 0.0671], ["Hf", 0.8336, 0.5222, 0.021], ["Sc", 0.058, 0.3621, 0.1035], ["O", 0.5273, 0.3402, 0.5221], ["O", 0.3385, 0.6322, 0.0268], ["O", 0.7059, 0.3809, 0.3045], ["O", 0.7077, 0.8767, 0.0556], ["Sc", 0.9117, 0.7339, 0.1829], ["Hf", 0.8598, 0.8776, 0.6465], ["O", 0.9915, 0.2118, 0.2087], ["Sc", 0.8536, 0.9075, 0.9562], ["Sc", 0.1003, 0.796, 0.4301], ["Hf", 0.8816, 0.4468, 0.2939], ["O", 0.7876, 0.0046, 0.5169], ["O", 0.5614, 0.6819, 0.1459], ["Sc", 0.6037, 0.9687, 0.524], ["Sc", 0.6146, 0.5227, 0.2227], ["O", 0.464, 0.7564, 0.8696], ["Hf", 0.5209, 0.6179, 0.9802], ["O", 0.777, 0.2524, 0.4713], ["O", 0.0233, 0.4969, 0.9592], ["Sc", 0.1848, 0.6167, 0.1534], ["Sc", 0.1183, 0.942, 0.7327], ["O", 0.8302, 0.5542, 0.4342], ["O", 0.3738, 0.3842, 0.3734], ["O", 0.0269, 0.3151, 0.6319], ["Sc", 0.2825, 0.4865, 0.9064], ["Hf", 0.9055, 0.1763, 0.5723], ["O", 0.5788, 0.5312, 0.6328], ["O", 0.6327, 0.2964, 0.8469], ["Hf", 0.4053, 0.2169, 0.4635], ["O", 0.5392, 0.1111, 0.4136], ["O", 0.5444, 0.0624, 0.8932], ["O", 0.8926, 0.7008, 0.9915], ["Sc", 0.217, 0.6459, 0.6333], ["Hf", 0.7039, 0.1253, 0.7988], ["Sc", 0.5439, 0.7226, 0.6997], ["Hf", 0.0353, 0.6603, 0.8696], ["Hf", 0.3372, 0.3389, 0.1926], ["Hf", 0.1838, 0.4449, 0.4088], ["O", 0.775, 0.9467, 0.7878], ["O", 0.0868, 0.7533, 0.2377], ["O", 0.0593, 0.9731, 0.9367], ["O", 0.9367, 0.8203, 0.479], ["Hf", 0.3017, 0.7949, 0.9311], ["O", 0.455, 0.4625, 0.8968], ["O", 0.7915, 0.0862, 0.9692], ["Sc", 0.4435, 0.0297, 0.742], ["O", 0.6435, 0.6292, 0.8378], ["O", 0.2034, 0.2407, 0.472], ["O", 0.156, 0.1252, 0.7578], ["O", 0.0061, 0.2495, 0.9619], ["Hf", 0.2047, 0.2685, 0.6593], ["O", 0.1914, 0.3609, 0.8131], ["O", 0.6575, 0.4863, 0.0254], ["O", 0.5192, 0.9812, 0.1752], ["O", 0.3927, 0.6577, 0.6016], ["Sc", 0.5498, 0.3216, 0.0091], ["O", 0.1094, 0.607, 0.487], ["O", 0.1782, 0.0984, 0.1157], ["Sc", 0.9803, 0.3636, 0.8119], ["O", 0.5857, 0.5701, 0.3993], ["O", 0.171, 0.8214, 0.5943], ["O", 0.0265, 0.5521, 0.7208], ["O", 0.2617, 0.5671, 0.2991], ["O", 0.3288, 0.1621, 0.294], ["O", 0.8481, 0.214, 0.7407]]}, "run_times": ["r²SCAN and HSE06 on the channel's crystal in our DFT code (8 atoms): 8 s on 16 vCPUs (Intel Xeon).", "melt, quench and vibrations of the glass with PET-MAD, 6 runs (108 atoms): 1,511 to 1,806 s each on 4 vCPUs (AMD EPYC).", "r²SCAN relaxation of the glass in our DFT code, 6 runs (108 atoms): 99 to 429 s each on 16 vCPUs (AMD EPYC).", "levels of the glass in our DFT code, once with HSE06 and twice with dielectric-dependent PBE0, 6 runs (108 atoms): 391 to 631 s each on 16 vCPUs (AMD EPYC).", "melt and quench of the insulator on the channel with PET-MAD, 10 runs (280 atoms): 1,026 to 1,794 s each on 16 vCPUs (AMD EPYC, Intel Xeon).", "r²SCAN relaxation of the stack in our DFT code, 10 runs (376 atoms): 230 to 771 s each on 16 vCPUs (AMD EPYC, Intel Xeon)."]}